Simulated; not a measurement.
{"formula": "Fe4OF7", "space_group": "Cmc2_1", "property": "magnetic ordering temperature, exchange couplings and magnons", "method": {"name": "r²SCAN+U (U = 2.5 eV on Fe) fit to collinear orders' energies, with a classical Monte Carlo", "program": "The DFT code and UppASD 6.0.2", "known_error": "On oxides and fluorides with a U it was mostly too low, and came within a quarter of the measured ordering temperature for 7 of 9 in our first test but only 1 of 11 in a second, where it gave 0.1 to 2 times the measured one, and it was far too high for a ferromagnetic iodide."}, "notes": ["The couplings are from the energies of collinear orders, with the relaxed crystal held. 23 runs were made, in cells of up to 48 atoms. The k-meshes have 18 to 36 points.", "The Curie–Weiss temperature is much rougher than an ordering temperature, and can have the wrong sign where couplings compete.", "A coupling's neighbours are the number of such pairs that an atom of its first site has, on average.", "With a U the couplings and magnons may still be too strong. Classical spins order too low, which can hide that in the temperature.", "An element's sites are numbered as they come in the structure.", "The remaining notes are on the crystal's structure and ground state.", "In our tests on five chlorides and bromides, the gap in r²SCAN with a U was up to 1.5 eV too narrow. We have tested no fluoride, whose gap may be several eV too narrow.", "r²SCAN+U can choose the wrong magnetic order, or give one to a crystal that really has none."], "structure": {"cell": {"a": 6.366, "b": 13.744, "c": 6.589}, "sites": [["Fe", "4a", 0, 0.1251, 0], ["Fe", "4a", 0, 0.3736, 0.4618], ["Fe", "8b", 0.2383, 0.1246, 0.4605], ["O", "4a", 0, 0.1279, 0.2767], ["F", "4a", 0, 0.1259, 0.6917], ["F", "4a", 0, 0.3774, 0.1559], ["F", "4a", 0, 0.3779, 0.7622], ["F", "8b", 0.2357, 0.2209, 0.9696], ["F", "8b", 0.2386, 0.0305, 0.9707]], "relaxed_in": "r²SCAN+U (U = 2.5 eV on Fe)", "starting_structure": "a calculated one from the Alexandria database"}, "values": {"curie_temperature_K": null, "mean_field_temperature_K": null, "curie_weiss_temperature_K": -381, "model_keeps_the_order": true, "magnon_bandwidth_meV": 51, "mean_spins_with_what_they_induce_μB": {"Fe1": 5.0, "Fe2": 4.0, "Fe3": 4.0}, "chief_couplings": [{"pair": "Fe3–Fe3", "distance_Å": 3.03, "neighbours": 1, "spins": "parallel", "J_meV": -10.7}, {"pair": "Fe3–Fe3", "distance_Å": 3.33, "neighbours": 1, "spins": "parallel", "J_meV": -1.1}, {"pair": "Fe3–Fe3", "distance_Å": 4.77, "neighbours": 2, "spins": "parallel", "J_meV": -0.7}, {"pair": "Fe1–Fe2", "distance_Å": 3.19, "neighbours": 2, "spins": "parallel", "J_meV": 0.38}, {"pair": "Fe1–Fe3", "distance_Å": 3.39, "neighbours": 2, "spins": "opposed", "J_meV": -61.3}, {"pair": "Fe1–Fe3", "distance_Å": 3.76, "neighbours": 2, "spins": "opposed", "J_meV": -5.2}, {"pair": "Fe1–Fe3", "distance_Å": 3.83, "neighbours": 2, "spins": "opposed", "J_meV": -7.2}, {"pair": "Fe1–Fe3", "distance_Å": 3.87, "neighbours": 2, "spins": "opposed", "J_meV": -4.6}, {"pair": "Fe2–Fe3", "distance_Å": 3.68, "neighbours": 2, "spins": "opposed", "J_meV": -3.3}, {"pair": "Fe2–Fe3", "distance_Å": 3.7, "neighbours": 2, "spins": "opposed", "J_meV": -2.7}, {"pair": "Fe2–Fe3", "distance_Å": 3.74, "neighbours": 2, "spins": "opposed", "J_meV": -1.0}, {"pair": "Fe2–Fe3", "distance_Å": 3.83, "neighbours": 2, "spins": "opposed", "J_meV": -1.4}]}, "ground_state": {"method": "r²SCAN+U", "program": "dft", "energy_above_hull_meV_per_atom": 29, "magnetic_order": "ferrimagnetic"}, "notes_on_the_results": {"notes": ["They are fitted to E = −Σ J e·e over pairs of unit vectors, so a positive J favours parallel spins. There are 16 couplings, out to 4.8 Å, which take in those of longer bonds. Of the couplings, 4 are too small to tell from none, and taken as none. The fit misses the energies by 0.32 meV per spin, where those energies span 87 meV per spin.", "All of one atom's couplings add up to: Fe1 +157, Fe2 +17.4, Fe3 +73.5 meV. In such a sum each counts as positive where it favours this order. In the model, parallel spins lie 87 meV per spin above this order, with the structure held.", "In the model this order is stable against every small turn, so no spiral, canting or other order lies lower.", "In a classical Monte Carlo (UppASD) it orders at 154 K, against 406 K in mean field. In a ferrimagnet the Curie–Weiss temperature describes only the susceptibility far above the transition, and says little about the transition itself. But the spins that order there have next to no net moment, which lies on others that would order lower, so that is no Curie temperature.", "The magnons are from linear spin-wave theory without anisotropy, and the long waves' energy doesn't go as the square of their wavevector, so no stiffness is given for them.", "With the same couplings, quantum spins that all had one S would have mean-field and Curie–Weiss temperatures (S + 1)/S times as large as these classical ones. But the model's moments differ in size, and if the real spins do too, no such factor holds."]}, "run_times": {"this_property": ["r²SCAN+U single point, 10 runs (24 atoms, 36 k-points, spin-polarised): 44 to 74 s each on 4 vCPUs (AMD EPYC), summing to 9.7 min.", "r²SCAN+U single point, 13 runs (spin-polarised): from 24 s to 57 s (both of those: 48 atoms, 18 k-points) on 16 vCPUs (AMD EPYC), summing to 8.1 min.", "UppASD, classical Heisenberg Monte Carlo temperature scan with the model's ground state and spin waves (8 spins and 44 couplings per cell, supercells of some thousands of spins): 19 s on 16 vCPUs (AMD EPYC).", "Together these used 2.9 vCPU-hours."]}}